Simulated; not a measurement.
{"material": "amorphous SiO₂/largely crystalline HfO₂ with an oxide layer of 75% Al and 25% Sc", "family": "dipole layers between amorphous silica and largely crystalline hafnia", "design": {"dopant": "Sc", "codopant": "Al", "share": 75}, "added_cations_1e14_per_cm2": {"Al": 5.44, "Sc": 1.81}, "method": "Learned potentials made this structure. NEP89 quenched the two films, and PET-MAD relaxed them, and then, with every mass set to 25 u, melted the middle of the stack at 5000 K, held it at 3200 K for 4.5 ps, cooled it to 1400 K in 9 ps and then to 100 K, and relaxed it. r²SCAN at 500 eV (PAW, Γ point, dipole correction) then relaxed it for up to 12 steps, towards 0.12 eV/Å. Atoms tagged 0 stayed where the potentials put them, and those tagged 2 moved as one body. The undoped stacks' and crystalline oxides' values were calculated beforehand in the DFT code, with the same PAW files. A threshold shift is the vacuum step of a blank, which is the same stack with a layer of HfO₂, less this stack's.", "check_against_measurements": "This method missed its check: for six elements, differences between mean shifts were 0.32 V off, where 0.25 was allowed and predicting no change gives 0.44. That supports a large change's direction, and not its size. The other quantities are unchecked. Measured with Al alone, in other stacks: +40 mV for each 10¹⁴/cm² (Suarez-Segovia et al., IEEE Electron Device Letters), and +0.12 V for 0.56 nm of its oxide (Zheng et al., IEEE Transactions on Electron Devices, 2022). Measured with Sc alone, in other stacks: −0.05 V for a whole film of its oxide, with fixed charge taken out (Adachi et al., ECS Transactions 11(4), 157, 2007).", "limits": "There is no silicon channel, gate metal or fixed charge, and the layer was put at the interface by hand. The potentials have no explicit long-range electrostatics. PET-MAD's energies favour large dipoles more than r²SCAN's do, so it probably exaggerates differences between layers. The slab's free faces can set its gap. The melt's height is fixed by an assumed volume for each oxide, which the added thickness mostly repeats.", "note": "This is one small glass. Its step scatters from glass to glass by 0.6 to 1.2 V, depending on the layer, so only the mean of many is a prediction. A state's shares are as the DFT code divides it among the atoms, and another division would give other shares.", "zero_of_the_shifts": "The blank only adds HfO₂ to HfO₂, which should shift nothing, yet its vacuum step lies 0.26 ± 0.05 V from that of the stack with no layer, for an unknown cause. So the zero of these shifts is unsure by about that much, and those from the blank were mostly more negative than the measured ones.", "threshold_shift_of_all_cells_V": {"mean": 0.098, "standard_error": 0.076, "cells": 128, "mean_from_the_stack_with_no_layer": 0.363}, "r2SCAN": {"vacuum_step_hafnia_less_silica_eV": -1.548, "slab_gap_eV": 3.837, "highest_filled_state_shares": {"O": 0.95, "Si": 0.01, "Hf": 0.0, "Al": 0.01, "Sc": 0.03}, "lowest_empty_state_shares": {"O": 0.4, "Si": 0.0, "Hf": 0.6, "Al": 0.0, "Sc": 0.0}, "threshold_shift_V": -0.243, "largest_force_left_eV_per_angstrom": 0.119, "dopants": {"Al": {"effective_coordination_number": 4.1, "oxygen_bond_angstrom": 1.782, "share_of_its_oxygens_on_Si": 0.4, "share_of_its_oxygens_on_Hf": 0.5}, "Sc": {"effective_coordination_number": 3.13, "oxygen_bond_angstrom": 1.943, "share_of_its_oxygens_on_Si": 0.29, "share_of_its_oxygens_on_Hf": 0.29}}, "Si_O_Si_bridges": 42, "oxygens_on_one_Si": 12, "O_O_bonds": 0}, "structure_from_the_learned_potentials": {"cell_angstrom": [10.5, 10.5, 29.0], "elements": "O O Si O Si O Si O O O O Si O Si O O Si O O O O O O Si O O O O Si O O O Si Si Si O O Si O O Si O Si O O Si Si O O Si O Si Si O Si Si O O O O O O O O O O O Si O O Si Si Hf O O Hf O Hf Hf O O O O O O Hf O Hf O O O O O Hf Hf O Hf Hf O O Hf Hf O O Hf Hf Hf O O Hf O Hf O O O O O O Hf Hf O O O Hf O Hf O O O O O O O O O O O O Hf O O O Hf Hf O O O O Al O O Al Al O O O O O Al Sc O Sc Al Al", "tags": "11100011000100101010111111001111011110100100110001010000101110011011010122222211221222221121222212211121121121211122221212121121112111112112112111111111111111111111", "positions_angstrom": [[8.92, 3.532, 11.863], [3.542, 6.691, 9.766], [0.577, 6.189, 11.098], [10.055, 2.446, 9.291], [4.059, 4.326, 6.341], [10.076, 6.903, 8.133], [4.349, 7.447, 11.009], [0.886, 5.31, 15.966], [9.13, 8.247, 6.254], [6.52, 6.773, 8.096], [8.006, 0.011, 6.186], [4.874, 10.21, 11.733], [5.602, 4.932, 6.275], [1.937, 6.441, 6.033], [1.128, 7.337, 10.088], [5.473, 0.71, 6.924], [8.287, 6.886, 14.741], [7.048, 4.171, 8.328], [7.701, 6.905, 13.158], [9.766, 10.467, 8.039], [8.787, 0.386, 10.469], [5.552, 8.048, 10.148], [4.79, 0.194, 10.182], [4.013, 1.428, 9.547], [5.082, 2.483, 8.985], [9.902, 6.869, 11.934], [3.003, 5.303, 5.495], [2.064, 6.485, 7.659], [8.012, 10.474, 11.842], [9.815, 7.328, 14.671], [2.584, 4.306, 10.176], [5.183, 4.792, 9.949], [3.913, 1.186, 6.768], [8.489, 7.644, 11.914], [6.138, 3.56, 9.506], [3.94, 8.857, 11.826], [4.494, 6.362, 12.164], [9.46, 9.825, 6.549], [6.939, 2.796, 10.647], [7.665, 1.368, 8.381], [1.809, 9.397, 6.291], [7.967, 7.683, 10.321], [6.841, 5.403, 7.273], [6.835, 9.361, 8.3], [6.467, 9.974, 11.872], [10.119, 3.402, 10.723], [6.793, 7.977, 9.155], [0.389, 10.054, 5.766], [3.007, 0.001, 6.058], [7.118, 1.525, 15.933], [3.948, 2.685, 6.049], [3.701, 5.127, 9.338], [1.074, 7.456, 8.494], [0.328, 6.162, 5.728], [9.141, 1.09, 9.056], [9.542, 6.713, 6.606], [6.201, 3.199, 13.078], [3.537, 4.511, 7.822], [4.328, 0.682, 12.955], [1.138, 1.248, 19.817], [10.458, 4.925, 10.275], [3.166, 1.264, 8.213], [1.465, 8.93, 7.854], [0.888, 2.905, 11.622], [7.325, 7.768, 15.661], [2.218, 7.992, 5.529], [8.8, 9.18, 12.378], [7.466, 2.782, 12.187], [8.254, 5.712, 6.493], [2.978, 1.776, 10.711], [6.946, 0.243, 7.43], [2.455, 3.151, 11.309], [9.844, 8.855, 23.067], [2.84, 2.358, 21.498], [8.089, 4.762, 23.494], [8.093, 0.947, 21.979], [9.838, 2.36, 21.496], [4.591, 0.947, 21.982], [4.572, 5.315, 18.182], [8.088, 3.818, 19.529], [2.84, 7.605, 21.482], [1.092, 9.999, 23.499], [6.243, 6.616, 17.877], [8.095, 10.004, 23.5], [9.842, 5.078, 21.679], [6.343, 8.856, 23.071], [6.341, 10.332, 21.69], [1.094, 6.193, 21.962], [6.914, 1.659, 17.602], [7.642, 10.45, 16.039], [4.589, 10.003, 23.505], [9.804, 6.487, 17.952], [9.847, 7.606, 21.479], [2.842, 3.611, 23.08], [6.341, 3.614, 23.075], [8.09, 2.318, 23.451], [2.755, 2.648, 19.309], [9.84, 3.612, 23.078], [9.843, 10.332, 21.683], [6.261, 4.164, 17.794], [1.137, 10.452, 17.984], [7.973, 5.35, 18.074], [4.593, 2.316, 23.455], [2.398, 1.667, 17.641], [6.354, 7.891, 19.427], [1.092, 0.946, 21.978], [9.826, 2.635, 19.361], [1.098, 6.534, 19.824], [1.092, 7.557, 23.438], [9.865, 7.914, 19.355], [1.092, 4.756, 23.496], [1.12, 5.451, 18.025], [2.929, 4.233, 17.364], [4.586, 6.441, 19.852], [6.342, 5.079, 21.674], [8.095, 7.563, 23.433], [6.337, 2.358, 21.495], [2.844, 5.076, 21.682], [2.84, 7.978, 19.441], [8.093, 6.196, 21.96], [2.844, 6.656, 17.918], [4.593, 4.76, 23.496], [8.014, 6.478, 19.8], [2.842, 8.854, 23.07], [1.096, 3.833, 19.337], [9.706, 3.846, 15.69], [1.088, 2.313, 23.452], [4.487, 3.757, 19.51], [8.355, 5.384, 15.556], [4.668, 1.216, 19.552], [6.344, 7.609, 21.481], [9.898, 1.283, 17.894], [9.893, 9.296, 17.757], [3.435, 2.652, 15.029], [3.054, 9.623, 18.13], [8.087, 1.246, 19.817], [4.596, 7.562, 23.433], [4.805, 9.282, 15.447], [6.36, 2.701, 19.282], [2.842, 10.33, 21.686], [1.087, 9.037, 19.536], [4.658, 8.945, 19.899], [4.592, 6.195, 21.961], [8.26, 10.49, 18.122], [1.64, 5.823, 12.294], [1.005, 2.914, 15.448], [8.093, 9.005, 19.534], [7.994, 1.324, 12.722], [4.631, 10.189, 18.648], [2.996, 5.429, 14.543], [3.422, 3.575, 12.54], [2.414, 4.179, 15.573], [3.319, 5.337, 12.857], [5.77, 1.613, 15.156], [2.205, 8.187, 14.161], [9.658, 3.977, 17.633], [1.809, 0.034, 15.809], [6.146, 9.497, 17.903], [6.376, 9.132, 16.044], [3.241, 9.686, 14.475], [8.343, 2.47, 15.477], [1.117, 6.721, 14.287], [4.81, 2.283, 13.828], [2.214, 1.697, 15.875]]}, "structure_after_r2SCAN": {"cell_angstrom": [10.5, 10.5, 29.0], "elements": "O O Si O Si O Si O O O O Si O Si O O Si O O O O O O Si O O O O Si O O O Si Si Si O O Si O O Si O Si O O Si Si O O Si O Si Si O Si Si O O O O O O O O O O O Si O O Si Si Hf O O Hf O Hf Hf O O O O O O Hf O Hf O O O O O Hf Hf O Hf Hf O O Hf Hf O O Hf Hf Hf O O Hf O Hf O O O O O O Hf Hf O O O Hf O Hf O O O O O O O O O O O O Hf O O O Hf Hf O O O O Al O O Al Al O O O O O Al Sc O Sc Al Al", "tags": "11100011000100101010111111001111011110100100110001010000101110011011010122222211221222221121222212211121121121211122221212121121112111112112112111111111111111111111", "positions_angstrom": [[8.945, 3.524, 11.873], [3.533, 6.706, 9.756], [0.574, 6.173, 11.051], [10.055, 2.446, 9.291], [4.059, 4.326, 6.341], [10.076, 6.903, 8.133], [4.339, 7.476, 10.986], [0.806, 5.289, 15.712], [9.13, 8.247, 6.254], [6.52, 6.773, 8.096], [8.006, 0.011, 6.186], [4.909, 10.229, 11.651], [5.602, 4.932, 6.275], [1.937, 6.441, 6.033], [1.123, 7.353, 10.086], [5.473, 0.71, 6.924], [8.256, 6.935, 14.643], [7.048, 4.171, 8.328], [7.672, 6.901, 13.064], [9.766, 10.467, 8.039], [8.816, 0.38, 10.464], [5.555, 8.054, 10.14], [4.816, 0.198, 10.105], [4.015, 1.444, 9.532], [5.072, 2.511, 8.988], [9.917, 6.844, 11.927], [3.003, 5.303, 5.495], [2.064, 6.485, 7.659], [8.025, 10.464, 11.817], [9.778, 7.38, 14.597], [2.568, 4.312, 10.116], [5.182, 4.811, 9.952], [3.913, 1.186, 6.768], [8.509, 7.647, 11.871], [6.134, 3.579, 9.502], [3.935, 8.906, 11.775], [4.512, 6.416, 12.15], [9.46, 9.825, 6.549], [6.986, 2.806, 10.599], [7.665, 1.368, 8.381], [1.809, 9.397, 6.291], [7.987, 7.684, 10.29], [6.841, 5.403, 7.273], [6.835, 9.361, 8.3], [6.488, 9.944, 11.808], [10.126, 3.4, 10.708], [6.793, 7.977, 9.155], [0.389, 10.054, 5.766], [3.007, 0.001, 6.058], [7.046, 1.584, 15.663], [3.948, 2.685, 6.049], [3.708, 5.143, 9.321], [1.074, 7.456, 8.494], [0.328, 6.162, 5.728], [9.141, 1.09, 9.056], [9.542, 6.713, 6.606], [6.193, 3.261, 12.986], [3.537, 4.511, 7.822], [4.338, 0.746, 12.799], [1.075, 1.287, 19.497], [10.434, 4.921, 10.233], [3.166, 1.264, 8.213], [1.465, 8.93, 7.854], [0.907, 2.934, 11.61], [7.307, 7.845, 15.531], [2.218, 7.992, 5.529], [8.82, 9.175, 12.354], [7.469, 2.792, 12.149], [8.254, 5.712, 6.493], [2.965, 1.777, 10.684], [6.946, 0.243, 7.43], [2.465, 3.172, 11.255], [9.781, 8.918, 22.741], [2.777, 2.421, 21.172], [8.026, 4.825, 23.168], [8.03, 1.011, 21.652], [9.775, 2.423, 21.169], [4.528, 1.011, 21.656], [4.503, 5.354, 17.875], [8.016, 3.869, 19.228], [2.777, 7.669, 21.156], [1.029, 10.063, 23.173], [6.161, 6.647, 17.582], [8.032, 10.067, 23.174], [9.779, 5.142, 21.353], [6.28, 8.92, 22.745], [6.278, 10.396, 21.363], [1.03, 6.257, 21.636], [6.909, 1.716, 17.323], [7.568, 10.51, 15.726], [4.526, 10.067, 23.178], [9.745, 6.502, 17.661], [9.784, 7.669, 21.153], [2.779, 3.674, 22.754], [6.278, 3.678, 22.749], [8.027, 2.381, 23.125], [2.69, 2.701, 18.97], [9.777, 3.676, 22.751], [9.78, 10.396, 21.357], [6.184, 4.193, 17.482], [1.073, 10.465, 17.68], [7.897, 5.382, 17.759], [4.53, 2.379, 23.129], [2.311, 1.674, 17.326], [6.286, 7.95, 19.103], [1.029, 1.01, 21.651], [9.752, 2.656, 19.045], [1.038, 6.584, 19.517], [1.029, 7.621, 23.111], [9.792, 7.952, 19.031], [1.029, 4.819, 23.169], [1.037, 5.463, 17.775], [2.818, 4.208, 17.169], [4.505, 6.502, 19.525], [6.279, 5.143, 21.348], [8.032, 7.627, 23.107], [6.274, 2.422, 21.169], [2.781, 5.14, 21.355], [2.786, 8.011, 19.11], [8.03, 6.26, 21.634], [2.753, 6.674, 17.594], [4.53, 4.824, 23.17], [7.952, 6.544, 19.478], [2.778, 8.918, 22.744], [1.007, 3.863, 19.076], [9.642, 3.864, 15.417], [1.024, 2.376, 23.126], [4.426, 3.816, 19.22], [8.267, 5.43, 15.431], [4.592, 1.269, 19.221], [6.281, 7.672, 21.155], [9.847, 1.304, 17.568], [9.834, 9.313, 17.439], [3.344, 2.682, 14.819], [3.0, 9.64, 17.803], [8.045, 1.286, 19.504], [4.532, 7.626, 23.107], [4.758, 9.248, 15.089], [6.294, 2.762, 18.977], [2.779, 10.394, 21.36], [1.029, 9.067, 19.221], [4.592, 9.004, 19.594], [4.529, 6.258, 21.634], [8.217, 10.526, 17.8], [1.649, 5.763, 12.21], [0.913, 2.902, 15.179], [8.023, 9.058, 19.207], [7.95, 1.319, 12.682], [4.552, 10.237, 18.341], [2.996, 5.468, 14.473], [3.487, 3.615, 12.44], [2.33, 4.165, 15.377], [3.342, 5.376, 12.806], [5.648, 1.67, 14.992], [2.122, 8.171, 13.804], [9.587, 3.976, 17.348], [1.755, 0.011, 15.49], [6.058, 9.561, 17.588], [6.295, 9.192, 15.762], [3.178, 9.651, 14.143], [8.25, 2.535, 15.176], [1.044, 6.734, 14.111], [4.74, 2.368, 13.649], [2.12, 1.675, 15.567]]}, "run_times": ["melt and quench of 2 cells with the learned potential PET-MAD, 64 runs (164 atoms): 2,439 to 7,395 s each on 4 vCPUs (AMD EPYC, Intel Xeon).", "r²SCAN relaxation, 128 runs (164 atoms): 96 to 941 s each on 16 vCPUs (AMD EPYC, Intel Xeon).", "HSE06 single point, 4 runs (164 atoms): 360 to 808 s each on 16 vCPUs (AMD EPYC, Intel Xeon)."]}